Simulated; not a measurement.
{"formula": "LiBeP", "space_group": "P4/nmm", "property": "point defect", "of": {"defect": "Li vacancy"}, "method": {"name": "HSE06 supercell at one k-point, with the atoms held where r²SCAN left them after a search in PBEsol, and corrected for its size", "program": "VASP 6.6.1, with our DFT code for the band gap and the permittivities, and pydefect 0.10.1 for the correction"}, "notes": ["Charges from +1 to −1 were calculated, in a supercell of 60 atoms whose images lie 10.1 Å apart. There, at one mean-value k-point, away from Γ, VASP relaxed seven defect structures with PBEsol, and then, with r²SCAN, the best at each charge that the defect held. A relaxation stops, often at its first step in the second functional, once it is predicted to gain under 4 meV more in the first or 8 meV in the second, and that gain is counted. One that runs out of steps may have up to 50 meV left. The size correction (after Kumagai and Oba) uses a static permittivity of 10.9 to 16.4 by axis.", "A shallow level's depth isn't the hybrid's own, since the model takes its mass and permittivity from the study in r²SCAN.", "The remaining notes are on the crystal's structure and ground state.", "The gap in r²SCAN is typically 20 to 30% too narrow, by our tests."], "caution": "Some of these results are doubtful; see the notes after them.", "values": {"host_band_gap_eV": 1.77, "stable_charges": [0, -1], "transition_levels": [{"charges": "0/-1", "above_valence_band_eV": 0.03, "below_conduction_band_eV": 1.74, "kind": "shallow acceptor"}]}, "structure": {"origin_choice": 2, "cell": {"a": 3.608, "c": 6.003}, "sites": [["Li", "2c", 0.25, 0.25, 0.3535], ["Be", "2a", 0.75, 0.25, 0], ["P", "2c", 0.25, 0.25, 0.783]], "relaxed_in": "r²SCAN", "starting_structure": "a measured one from the Crystallography Open Database"}, "ground_state": {"method": "r²SCAN", "program": "our DFT code", "energy_above_hull_meV_per_atom": 0, "magnetic_order": "none"}, "notes_on_the_results": {"notes": ["VASP then ran HSE06 on two of the defect's structures and on the perfect cell, with the atoms held. Those are the states that were stable in r²SCAN or might become so, and the hybrid hasn't tested any other charge. The valence-band top is the perfect cell's highest level, moved by r²SCAN's step from its k-point to the true top, and the gap of 1.8 eV is HSE06's by our DFT code.", "As the Fermi level rises through the gap, the defect's charge goes from 0 to −1. (0/−1) is shallow: no deeper state of its hole was found, and a hydrogen-like model with a calculated band mass of 0.38 free-electron masses binds it by roughly 0.025 eV. No positive state was found to be stable in the gap.", "Counting from the valence-band top, the study from r²SCAN's energies, in the same gap, has (0/−1) shallow, about 0.025 eV from the valence-band top by a hydrogen-like model.", "At a charge of −1, its 5 nearest P (at first 2.58 to 2.68 Å away) move by under 0.05 Å on average, its 4 nearest Be (at first 2.79 Å away) move about 0.05 Å inwards, and its 4 nearest Li (at first 3.10 Å away) move about 0.1 Å inwards.", "In HSE06 some of the charge is in a band at a charge of 0, so that state is left out.", "These further numbers aren't settled. A state at a charge of 0 isn't counted, since some of the charge is in a band. If it is counted, then by HSE06's own states, at 0 and −1, (0/−1) lies 0.26 eV above the valence-band top. The energy of so spread a hole depends on the cell. At its one k-point, the perfect crystal's highest filled level lies 0.13 eV below the valence-band top, and the hole gains up to 0.17 eV by exchange with itself."], "on_the_method": {"known_error": "This sort of defect wasn't checked systematically, but donors' levels deeper than 0.1 eV were 0.3 eV from measured ones on average, and anion vacancies' 0.5 eV."}}, "run_times": {"this_property": ["Our DFT code, r²SCAN single point (6 atoms, 128 k-points): 7 s on 4 vCPUs (Intel Xeon Platinum 8259CL).", "Our DFT code, HSE06 single point with band energies (6 atoms, 128 k-points, bands at 3 k-points): 17 s on 16 vCPUs (AMD EPYC).", "Our DFT code, r²SCAN single point with band energies (6 atoms, 216 k-points, bands at 4 k-points): 5 s on 4 vCPUs (AMD EPYC).", "Our DFT code, r²SCAN DFPT Γ-point phonons, permittivity and Born charges with their ground state (6 atoms, 192 k-points, 600-point k-mesh for the density and further k-points of its own for the field's response): 35 s on 4 vCPUs (AMD EPYC).", "pydefect, finite-size charge corrections, 7 runs: 2 s each on 4 vCPUs, summing to 14 s.", "Its runs, timed or not, include those on the perfect crystal, and the semilocal search for the defect's structures."]}}